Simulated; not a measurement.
{"formula": "LiGaTeS", "space_group": "Cc", "property": "relaxed structure and formation energy", "method": {"name": "r²SCAN", "program": "dft", "known_error": "On compounds other than oxides and halides in our tests, it missed measured formation enthalpies by 0.06 eV per atom and volumes by 1.6% on average. Its competing phases and elements may have used any of our builds. Put on one zero, their energies agreed within 0.13 meV per atom in nine of ten, but about one magnetic run in fifty ended in another state."}, "notes": ["A learned potential took the relaxation's first steps, and DFT finished it. No distortion of lower symmetry was looked for, except any that an order of spins or orbitals brings, so the crystal may be unstable against one.", "The values with spin–orbit coupling rest on a further run, with no atom moved. All the others leave it out.", "The hull is built from a list of measured and predicted phases of these elements, in the same method. Most of those were relaxed by a learned potential and then loosely by DFT, which in a few left the potential's cell as it was.", "The formation energy is relative to bcc Li, α-Ga, trigonal Te and orthorhombic S₈.", "Our list of phases has no other structure of this formula, so none was compared.", "The gap in r²SCAN is typically 20 to 30% too narrow, by our tests."], "values": {"formation_energy_eV_per_atom": -0.941, "energy_above_hull_meV_per_atom": 28, "cohesive_energy_eV_per_atom": 3.35, "band_gap_eV": 2.59, "gap_is_direct": true, "least_direct_gap_eV": 2.59, "density_g_per_cm3": 3.98, "volume_Å3_per_atom": 24.65, "magnetic_order": "none", "formation_energy_with_spin_orbit_eV_per_atom": -0.937, "band_gap_with_spin_orbit_eV": 2.5, "least_direct_gap_with_spin_orbit_eV": 2.51, "dimensions_of_bonding": 3, "is_polar": true, "nearest_neighbours_Å": {"Ga–S": 2.31, "Li–S": 2.45, "Ga–Te": 2.6}, "neighbours": {"Li": "2 S at 2.45 Å (122° apart) and 2 Te at 2.77 and 2.80 Å [LiS₂Te₂, with angles of 93 to 122°]", "Ga": "2 S at 2.31 Å (113° apart) and 2 Te at 2.60 and 2.61 Å [GaS₂Te₂ tetrahedron, angles 103 to 113°]", "Te": "2 Ga at 2.60 and 2.61 Å and 2 Li at 2.77 and 2.80 Å", "S": "2 Ga at 2.31 Å and 2 Li at 2.45 Å"}, "shortest_distances_of_other_pairs_Å": {"Li–Ga": 3.75, "Ga–Ga": 3.87, "Li–Li": 3.9}, "lowest_mixture_of_other_formulas": [{"formula": "LiGaS2", "space_group": "Pna2_1", "share_of_atoms": 0.5, "formation_energy_eV_per_atom": -1.193, "structure_is_from": "the Materials Project"}, {"formula": "LiGaTe2", "space_group": "I-42d", "share_of_atoms": 0.5, "formation_energy_eV_per_atom": -0.745, "structure_is_from": "the Materials Project"}], "energy_above_that_mixture_meV_per_atom": 28}, "structure": {"cell": {"a": 8.449, "b": 8.488, "c": 6.778, "beta": 125.78}, "sites": [["Li", "4a", 0, 0.1543, 0], ["Ga", "4a", 0.0455, 0.3896, 0.4993], ["Te", "4a", 0.166, 0.1296, 0.7499], ["S", "4a", 0.1469, 0.3914, 0.2484]], "relaxed_in": "r²SCAN", "before_relaxation": {"source": "a calculated one from the Open Quantum Materials Database", "space_group": "Cc", "cell": {"a": 8.485, "b": 8.517, "c": 6.804, "beta": 125.61}, "sites": [["Li", "4a", 0, 0.1522, 0], ["Ga", "4a", 0.0465, 0.3896, 0.4988], ["Te", "4a", 0.1663, 0.129, 0.7507], ["S", "4a", 0.1475, 0.3894, 0.2461]]}}, "notes_on_the_results": {"notes": ["Through its 2 Te and 2 S, Li shares corners with 4 Li (Li–S/Te–Li 100 to 106°) and 8 Ga. Through its 2 Te and 2 S, Ga shares corners with 8 Li and 4 Ga (Ga–S/Te–Ga 110 to 114°).", "No moments survive from a start with parallel spins.", "The band gap is direct, at the zone-boundary point k = (0, 1, 0). Here k is in the reciprocal axes of the conventional cell."]}, "run_times": {"relaxation_and_ground_state": ["The learned potential PET-MAD, first guess at the structure, which DFT may not use (8 atoms): 13 s on 4 vCPUs (AMD EPYC).", "r²SCAN single point, 3 runs (8 atoms): from 9 s (32 k-points) to 24 s (200 k-points) on 4 vCPUs (Intel Xeon), summing to 49 s.", "r²SCAN relaxation (8 atoms, 48 k-points, 5 steps): 20 s on 4 vCPUs (Intel Xeon).", "r²SCAN single point with band energies, 2 runs (8 atoms, 48 k-points): 21 s (bands at 40 k-points) and 32 s (bands at 116 k-points) on 4 vCPUs (Intel Xeon).", "r²SCAN+SOC single point with band energies (8 atoms, 32 k-points, bands at 8 k-points): 31 s on 4 vCPUs (Intel Xeon).", "Together these used 11 vCPU-minutes."]}}